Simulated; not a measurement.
{"formula": "K2AsP2", "space_group": "Fmmm", "property": "band gap", "method": {"name": "HSE06, without phonons or spin–orbit coupling, but for the values that name the coupling", "program": "dft", "known_error": "In our tests on 150 semiconductors to which it gave 1 to 4 eV, HSE06 missed the measured gap by 0.3 eV on average, and was up to about 1 eV too narrow in ionic ones."}, "notes": ["Coordinates of k are in the reciprocal axes of the conventional cell."], "structure": {"cell": {"a": 8.694, "b": 9.416, "c": 14.147}, "sites": [["K", "8f", 0.25, 0.25, 0.25], ["K", "8h", 0, 0.2299, 0], ["As", "8i", 0, 0, 0.3406], ["P", "16n", 0.2247, 0, 0.4241]], "relaxed_in": "r²SCAN+rVV10", "starting_structure": "a calculated one from the Open Quantum Materials Database"}, "values": {"band_gap_eV": 1.15, "gap_type": "direct", "valence_top_at": "zone-boundary point k = (0, 1, 0)", "conduction_bottom_at": "zone-boundary point k = (0, 1, 0)", "least_direct_gap_eV": 1.15, "band_gap_with_spin_orbit_eV": 1.15}, "ground_state": {"method": "r²SCAN+rVV10", "program": "dft", "energy_above_hull_meV_per_atom": 15, "band_gap_eV": 0.78, "magnetic_order": "none"}, "notes_on_the_results": {"notes": ["Spin–orbit coupling doesn't change the gap in r²SCAN on this structure, and so is taken not to change HSE06's."]}, "run_times": {"this_property": ["HSE06 single point with band energies (10 atoms, 75 k-points, bands at 5 k-points): 22 s on 16 vCPUs (Intel Xeon).", "r²SCAN single point, 2 runs (10 atoms): 8 s (32 k-points) and 15 s (147 k-points) on 4 vCPUs (Intel Xeon).", "r²SCAN single point with band energies (10 atoms, 75 k-points, bands at 89 k-points): 5 s on 16 vCPUs (AMD EPYC).", "r²SCAN single point with band energies (10 atoms, 75 k-points, bands at 11 k-points): 10 s on 4 vCPUs (Intel Xeon).", "r²SCAN+SOC single point with band energies (10 atoms, 75 k-points, with a search for the band edges over many further k-points): 12 s on 16 vCPUs (Intel Xeon).", "Together these used 13 vCPU-minutes.", "Of these, the runs added for a study of the band edges with spin–orbit coupling (methods run: r²SCAN, r²SCAN+SOC) used 6.7 vCPU-minutes.", "A calculation may also rest on runs that weren't added for it."]}}